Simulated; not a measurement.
{"material": "amorphous Al₀.₆Nb₀.₄O₁.₉ on GaN", "family": "amorphous insulators on GaN and silicon carbide", "design": {"channel": "GaN", "host": "Al", "guest": "Nb", "share": 0.4, "nitrogen": 0}, "what": "one periodic stack of amorphous Al₀.₆Nb₀.₄O₁.₉ and GaN(0001), with two interfaces", "formula": "Al24Ga120Nb16H18N120O85", "method": "Quenched from the melt with the learned potential PET-MAD, and partly relaxed in r²SCAN with the channel's inner planes held. The barriers use this stack's line-up, HSE06 edges for the channel, and dielectric-dependent PBE0 edges for the vibrating glass. The channel is two mirrored halves, whose backs are capped with hydrogen and face each other across a gap.", "check_against_measurements": {"summary": "Barriers for holes were compared with 18 photoemission values from three groups, mostly of simple oxides on GaN. A change of insulator within one group's values was 0.63 eV off, against 1.03 eV for predicting no change, but among the metal oxides alone it was hardly better than predicting no change. Barriers for electrons failed the same check (1.6 eV off, no better than no change), and oxynitrides, the interface's own dipole and the other properties are unchecked.", "properties": {"barrier for holes": {"bar": "missed, with an error in a change of 0.63 eV, where 0.5 was allowed and predicting no change gives 1.03", "least_change_taken_as_resolved": "0.65 eV"}}, "failed": {"barrier for electrons": "an error in a change of 1.63 eV, against a bar of 0.50 and 1.60 for predicting no change"}}, "known_limit": "Against 12 measured cases on GaN and SiC, ten of this method's conduction edges were within about 0.8 eV, as often high as low. MgO's was about 3 eV too low, and that of an oxide of Al and Ti 1.5 eV too high. So a change in the barrier for electrons between insulators was no better than predicting none.", "caveats": ["By our own rule, a cell is partly crystallised if its cations' strongest Bragg peak is over half a perfect crystal's. Glassy ones have 0.15 to 0.4 of it, and some lie between.", "The hybrid's gaps of these glasses can miss those of real films by about 2 eV either way. Silica's is 9.9 eV against a measured 8.9 (Afanas'ev and Stesmans, 2000), and MgO's barriers on GaN are 2.3 eV for holes and 0.1 for electrons, against a measured 1.2 and 2.8 (Supardan and colleagues, 2019)."], "against_photoemission": "This very pair wasn't compared. In the check's Al₂O₃ on GaN, the insulator's conduction edge over the channel's valence edge is 0.13 eV above the median of 3 series of measurements (whose values span 0.8 eV), and the barrier for holes is within 0.1 eV of the median of 2 series of measurements (whose values span 0.8 eV). In the check's Al₀.₆₄Ti₀.₃₆O₁.₆₈ on GaN, the insulator's conduction edge over the channel's valence edge is 1.55 eV above one group's measured value, and the barrier for holes is 0.66 eV above one group's measured value. This design may miss by another amount.", "quench_ps": 13.8, "partly_crystallised": false, "strongest_bragg_peak_of_the_cations": 0.229, "barriers_ev": {"electrons": 1.646, "holes": 1.485}, "r2scan_gap_at_one_k_point_ev": 1.761, "largest_force_left_ev_angstrom": 0.131, "structure_from_learned_potential": {"lattice_angstrom": [[9.567, 5.524, 0.0], [-9.567, 5.524, 0.0], [0.0, 0.0, 48.16]], "sites_fractional": [["Ga", 0.9974, 0.4985, 0.58], ["Ga", 0.1674, 0.8327, 0.5794], ["Ga", 0.0025, 0.0019, 0.585], ["Ga", 0.1702, 0.3373, 0.5834], ["Ga", 0.3321, 0.6662, 0.5802], ["Ga", 0.3379, 0.1679, 0.5825], ["Ga", 0.5013, 0.5052, 0.5828], ["Ga", 0.6696, 0.8379, 0.5799], ["Ga", 0.501, 0.9996, 0.581], ["Ga", 0.6723, 0.3296, 0.5856], ["Ga", 0.8303, 0.667, 0.5823], ["Ga", 0.8366, 0.1663, 0.5824], ["N", 0.1651, 0.6653, 0.5678], ["N", 0.3347, 0.001, 0.5681], ["N", 0.1704, 0.1697, 0.5706], ["N", 0.3352, 0.5014, 0.5685], ["N", 0.4988, 0.8326, 0.5684], ["N", 0.5059, 0.3369, 0.5718], ["N", 0.6659, 0.6683, 0.5683], ["N", 0.8396, 0.001, 0.5687], ["N", 0.6692, 0.1667, 0.5691], ["N", 0.8292, 0.4983, 0.5699], ["N", 0.9985, 0.8326, 0.5695], ["N", 0.0043, 0.3359, 0.5691], ["Ga", 0.1665, 0.6664, 0.5276], ["Ga", 0.3338, 0.0005, 0.528], ["Ga", 0.1668, 0.1669, 0.5294], ["Ga", 0.3335, 0.4996, 0.5283], ["Ga", 0.4999, 0.8334, 0.5279], ["Ga", 0.5015, 0.334, 0.5297], ["Ga", 0.6663, 0.6666, 0.5282], ["Ga", 0.8352, 0.0006, 0.5285], ["Ga", 0.6676, 0.1674, 0.5288], ["Ga", 0.8317, 0.4994, 0.5289], ["Ga", 0.999, 0.8337, 0.5288], ["Ga", 0.001, 0.3333, 0.5286], ["N", 0.0, 0.5, 0.5154], ["N", 0.1667, 0.8333, 0.5154], ["N", 0.0, 0.0, 0.5154], ["N", 0.1667, 0.3333, 0.5154], ["N", 0.3333, 0.6667, 0.5154], ["N", 0.3333, 0.1667, 0.5154], ["N", 0.5, 0.5, 0.5154], ["N", 0.6667, 0.8333, 0.5154], ["N", 0.5, 0.0, 0.5154], ["N", 0.6667, 0.3333, 0.5154], ["N", 0.8333, 0.6667, 0.5154], ["N", 0.8333, 0.1667, 0.5154], ["Ga", 0.0, 0.5, 0.4747], ["Ga", 0.1667, 0.8333, 0.4747], ["Ga", 0.0, 0.0, 0.4747], ["Ga", 0.1667, 0.3333, 0.4747], ["Ga", 0.3333, 0.6667, 0.4747], ["Ga", 0.3333, 0.1667, 0.4747], ["Ga", 0.5, 0.5, 0.4747], ["Ga", 0.6667, 0.8333, 0.4747], ["Ga", 0.5, 0.0, 0.4747], ["Ga", 0.6667, 0.3333, 0.4747], ["Ga", 0.8333, 0.6667, 0.4747], ["Ga", 0.8333, 0.1667, 0.4747], ["N", 0.1667, 0.6667, 0.4614], ["N", 0.3333, 1.0, 0.4614], ["N", 0.1667, 0.1667, 0.4614], ["N", 0.3333, 0.5, 0.4614], ["N", 0.5, 0.8333, 0.4614], ["N", 0.5, 0.3333, 0.4614], ["N", 0.6667, 0.6667, 0.4614], ["N", 0.8333, 1.0, 0.4614], ["N", 0.6667, 0.1667, 0.4614], ["N", 0.8333, 0.5, 0.4614], ["N", 0.0, 0.8333, 0.4614], ["N", 1.0, 0.3333, 0.4614], ["Ga", 0.1667, 0.6667, 0.4208], ["Ga", 0.3333, 1.0, 0.4208], ["Ga", 0.1667, 0.1667, 0.4208], ["Ga", 0.3333, 0.5, 0.4208], ["Ga", 0.5, 0.8333, 0.4208], ["Ga", 0.5, 0.3333, 0.4208], ["Ga", 0.6667, 0.6667, 0.4208], ["Ga", 0.8333, 1.0, 0.4208], ["Ga", 0.6667, 0.1667, 0.4208], ["Ga", 0.8333, 0.5, 0.4208], ["Ga", 0.0, 0.8333, 0.4208], ["Ga", 1.0, 0.3333, 0.4208], ["N", 0.0, 0.5, 0.4075], ["N", 0.1667, 0.8333, 0.4075], ["N", 0.0, 0.0, 0.4075], ["N", 0.1667, 0.3333, 0.4075], ["N", 0.3333, 0.6667, 0.4075], ["N", 0.3333, 0.1667, 0.4075], ["N", 0.5, 0.5, 0.4075], ["N", 0.6667, 0.8333, 0.4075], ["N", 0.5, 0.0, 0.4075], ["N", 0.6667, 0.3333, 0.4075], ["N", 0.8333, 0.6667, 0.4075], ["N", 0.8333, 0.1667, 0.4075], ["Ga", 0.0, 0.5, 0.3669], ["Ga", 0.1667, 0.8333, 0.3669], ["Ga", 0.0, 0.0, 0.3669], ["Ga", 0.1667, 0.3333, 0.3669], ["Ga", 0.3333, 0.6667, 0.3669], ["Ga", 0.3333, 0.1667, 0.3669], ["Ga", 0.5, 0.5, 0.3669], ["Ga", 0.6667, 0.8333, 0.3669], ["Ga", 0.5, 0.0, 0.3669], ["Ga", 0.6667, 0.3333, 0.3669], ["Ga", 0.8333, 0.6667, 0.3669], ["Ga", 0.8333, 0.1667, 0.3669], ["N", 0.1667, 0.6667, 0.3536], ["N", 0.3333, 1.0, 0.3536], ["N", 0.1667, 0.1667, 0.3536], ["N", 0.3333, 0.5, 0.3536], ["N", 0.5, 0.8333, 0.3536], ["N", 0.5, 0.3333, 0.3536], ["N", 0.6667, 0.6667, 0.3536], ["N", 0.8333, 1.0, 0.3536], ["N", 0.6667, 0.1667, 0.3536], ["N", 0.8333, 0.5, 0.3536], ["N", 0.0, 0.8333, 0.3536], ["N", 1.0, 0.3333, 0.3536], ["H", 0.3333, 1.0, 0.3324], ["H", 0.1667, 0.1667, 0.3324], ["H", 0.3333, 0.5, 0.3324], ["H", 0.5, 0.8333, 0.3324], ["H", 0.6667, 0.6667, 0.3324], ["H", 0.6667, 0.1667, 0.3324], ["H", 0.8333, 0.5, 0.3324], ["H", 0.0, 0.8333, 0.3324], ["H", 1.0, 0.3333, 0.3324], ["Ga", 0.999, 0.5049, 0.9999], ["Ga", 0.1635, 0.8321, 0.9997], ["Ga", 0.0039, 0.0074, 0.001], ["Ga", 0.1758, 0.3395, 0.9998], ["Ga", 0.3293, 0.6657, 0.0011], ["Ga", 0.3357, 0.1674, 0.0002], ["Ga", 0.5059, 0.5068, 0.0027], ["Ga", 0.6673, 0.8403, 0.0002], ["Ga", 0.5009, 0.006, 0.9983], ["Ga", 0.6686, 0.3377, 0.0002], ["Ga", 0.8328, 0.676, 0.0007], ["Ga", 0.8344, 0.1724, 0.9965], ["N", 0.1651, 0.6675, 0.014], ["N", 0.3329, 0.9994, 0.0127], ["N", 0.1711, 0.1717, 0.0137], ["N", 0.3362, 0.5035, 0.0147], ["N", 0.4969, 0.8363, 0.0124], ["N", 0.5008, 0.3353, 0.0134], ["N", 0.6689, 0.6758, 0.015], ["N", 0.836, 0.0072, 0.0125], ["N", 0.6689, 0.1708, 0.0131], ["N", 0.8335, 0.5074, 0.0131], ["N", 0.001, 0.8399, 0.0143], ["N", 0.0036, 0.3364, 0.0113], ["Ga", 0.1662, 0.6667, 0.0541], ["Ga", 0.3335, 0.9994, 0.0534], ["Ga", 0.1675, 0.1674, 0.054], ["Ga", 0.3332, 0.5001, 0.0545], ["Ga", 0.4996, 0.8339, 0.0534], ["Ga", 0.5002, 0.3332, 0.054], ["Ga", 0.6676, 0.6685, 0.0546], ["Ga", 0.8338, 0.0014, 0.0533], ["Ga", 0.6673, 0.1669, 0.0533], ["Ga", 0.8334, 0.5012, 0.0537], ["Ga", 0.0003, 0.8342, 0.0541], ["Ga", 0.0, 0.3329, 0.0528], ["N", 0.0, 0.5, 0.0672], ["N", 0.1667, 0.8333, 0.0672], ["N", 0.0, 0.0, 0.0672], ["N", 0.1667, 0.3333, 0.0672], ["N", 0.3333, 0.6667, 0.0672], ["N", 0.3333, 0.1667, 0.0672], ["N", 0.5, 0.5, 0.0672], ["N", 0.6667, 0.8333, 0.0672], ["N", 0.5, 0.0, 0.0672], ["N", 0.6667, 0.3333, 0.0672], ["N", 0.8333, 0.6667, 0.0672], ["N", 0.8333, 0.1667, 0.0672], ["Ga", 0.0, 0.5, 0.1079], ["Ga", 0.1667, 0.8333, 0.1079], ["Ga", 0.0, 0.0, 0.1079], ["Ga", 0.1667, 0.3333, 0.1079], ["Ga", 0.3333, 0.6667, 0.1079], ["Ga", 0.3333, 0.1667, 0.1079], ["Ga", 0.5, 0.5, 0.1079], ["Ga", 0.6667, 0.8333, 0.1079], ["Ga", 0.5, 0.0, 0.1079], ["Ga", 0.6667, 0.3333, 0.1079], ["Ga", 0.8333, 0.6667, 0.1079], ["Ga", 0.8333, 0.1667, 0.1079], ["N", 0.1667, 0.6667, 0.1211], ["N", 0.3333, 1.0, 0.1211], ["N", 0.1667, 0.1667, 0.1211], ["N", 0.3333, 0.5, 0.1211], ["N", 0.5, 0.8333, 0.1211], ["N", 0.5, 0.3333, 0.1211], ["N", 0.6667, 0.6667, 0.1211], ["N", 0.8333, 1.0, 0.1211], ["N", 0.6667, 0.1667, 0.1211], ["N", 0.8333, 0.5, 0.1211], ["N", 0.0, 0.8333, 0.1211], ["N", 1.0, 0.3333, 0.1211], ["Ga", 0.1667, 0.6667, 0.1618], ["Ga", 0.3333, 1.0, 0.1618], ["Ga", 0.1667, 0.1667, 0.1618], ["Ga", 0.3333, 0.5, 0.1618], ["Ga", 0.5, 0.8333, 0.1618], ["Ga", 0.5, 0.3333, 0.1618], ["Ga", 0.6667, 0.6667, 0.1618], ["Ga", 0.8333, 1.0, 0.1618], ["Ga", 0.6667, 0.1667, 0.1618], ["Ga", 0.8333, 0.5, 0.1618], ["Ga", 0.0, 0.8333, 0.1618], ["Ga", 1.0, 0.3333, 0.1618], ["N", 0.0, 0.5, 0.1751], ["N", 0.1667, 0.8333, 0.1751], ["N", 0.0, 0.0, 0.1751], ["N", 0.1667, 0.3333, 0.1751], ["N", 0.3333, 0.6667, 0.1751], ["N", 0.3333, 0.1667, 0.1751], ["N", 0.5, 0.5, 0.1751], ["N", 0.6667, 0.8333, 0.1751], ["N", 0.5, 0.0, 0.1751], ["N", 0.6667, 0.3333, 0.1751], ["N", 0.8333, 0.6667, 0.1751], ["N", 0.8333, 0.1667, 0.1751], ["Ga", 0.0, 0.5, 0.2157], ["Ga", 0.1667, 0.8333, 0.2157], ["Ga", 0.0, 0.0, 0.2157], ["Ga", 0.1667, 0.3333, 0.2157], ["Ga", 0.3333, 0.6667, 0.2157], ["Ga", 0.3333, 0.1667, 0.2157], ["Ga", 0.5, 0.5, 0.2157], ["Ga", 0.6667, 0.8333, 0.2157], ["Ga", 0.5, 0.0, 0.2157], ["Ga", 0.6667, 0.3333, 0.2157], ["Ga", 0.8333, 0.6667, 0.2157], ["Ga", 0.8333, 0.1667, 0.2157], ["N", 0.1667, 0.6667, 0.229], ["N", 0.3333, 1.0, 0.229], ["N", 0.1667, 0.1667, 0.229], ["N", 0.3333, 0.5, 0.229], ["N", 0.5, 0.8333, 0.229], ["N", 0.5, 0.3333, 0.229], ["N", 0.6667, 0.6667, 0.229], ["N", 0.8333, 1.0, 0.229], ["N", 0.6667, 0.1667, 0.229], ["N", 0.8333, 0.5, 0.229], ["N", 0.0, 0.8333, 0.229], ["N", 1.0, 0.3333, 0.229], ["H", 0.3333, 1.0, 0.2502], ["H", 0.1667, 0.1667, 0.2502], ["H", 0.3333, 0.5, 0.2502], ["H", 0.5, 0.8333, 0.2502], ["H", 0.6667, 0.6667, 0.2502], ["H", 0.6667, 0.1667, 0.2502], ["H", 0.8333, 0.5, 0.2502], ["H", 0.0, 0.8333, 0.2502], ["H", 1.0, 0.3333, 0.2502], ["O", 0.7847, 0.6618, 0.6199], ["O", 0.6744, 0.035, 0.6623], ["O", 0.3314, 0.1541, 0.9614], ["O", 0.2297, 0.3391, 0.962], ["O", 0.6376, 0.8907, 0.7722], ["Nb", 0.1167, 0.308, 0.7529], ["O", 0.7239, 0.6724, 0.8612], ["Al", 0.9973, 0.8455, 0.9512], ["O", 0.6651, 0.1722, 0.7605], ["O", 0.6401, 0.2196, 0.7069], ["O", 0.3975, 0.4707, 0.8748], ["O", 0.5655, 0.5963, 0.7624], ["Al", 0.2928, 0.1308, 0.7773], ["Nb", 0.5726, 0.9382, 0.8734], ["O", 0.2215, 0.3801, 0.6207], ["O", 0.1938, 0.2297, 0.785], ["O", 0.1332, 0.9934, 0.763], ["Al", 0.9869, 0.6517, 0.6967], ["O", 0.5669, 0.4336, 0.7167], ["O", 0.0957, 0.7223, 0.668], ["O", 0.3687, 0.168, 0.7085], ["O", 0.0073, 0.6782, 0.8791], ["Nb", 0.6752, 0.705, 0.6425], ["O", 0.0431, 0.0204, 0.9621], ["O", 0.037, 0.8649, 0.9157], ["O", 0.2712, 0.7163, 0.7516], ["O", 0.9811, 0.4403, 0.9126], ["O", 0.2333, 0.9181, 0.8583], ["O", 0.7667, 0.774, 0.9156], ["O", 0.4382, 0.7515, 0.874], ["Al", 0.0978, 0.5947, 0.7498], ["Nb", 0.843, 0.7095, 0.8897], ["Al", 0.6572, 0.7066, 0.9452], ["O", 0.1674, 0.5154, 0.6644], ["Al", 0.2997, 0.9979, 0.6935], ["O", 0.8195, 0.5209, 0.679], ["O", 0.0026, 0.9844, 0.7127], ["Al", 0.5885, 0.0473, 0.6937], ["O", 0.2893, 0.0991, 0.8139], ["O", 0.1752, 0.8619, 0.7164], ["Nb", 0.8304, 0.8723, 0.8395], ["O", 0.7046, 0.015, 0.7159], ["Al", 0.5004, 0.1435, 0.6392], ["O", 0.9784, 0.4929, 0.9614], ["Nb", 0.159, 0.8383, 0.8918], ["O", 0.4897, 0.724, 0.6558], ["Al", 0.558, 0.895, 0.6396], ["O", 0.0436, 0.9974, 0.6218], ["O", 0.2824, 0.607, 0.9641], ["Nb", 0.7411, 0.0522, 0.753], ["Al", 0.0306, 0.4075, 0.6912], ["O", 0.1847, 0.1891, 0.9108], ["Nb", 0.3377, 0.5088, 0.6467], ["O", 0.0834, 0.444, 0.7661], ["Al", 0.1494, 0.1456, 0.8186], ["O", 0.8112, 0.1614, 0.9588], ["O", 0.4999, 0.5474, 0.621], ["Al", 0.7177, 0.5707, 0.7001], ["O", 0.3747, 0.0318, 0.7624], ["O", 0.7276, 0.955, 0.8542], ["O", 0.7254, 0.7569, 0.811], ["O", 0.9887, 0.5254, 0.6189], ["Al", 0.404, 0.6046, 0.8938], ["O", 0.659, 0.8575, 0.9615], ["O", 0.3514, 0.0163, 0.9108], ["O", 0.5051, 0.9959, 0.6193], ["Nb", 0.9971, 0.0008, 0.6759], ["Al", 0.4709, 0.4395, 0.7481], ["O", 0.0545, 0.3084, 0.7162], ["Al", 0.3708, 0.0687, 0.8437], ["O", 0.033, 0.5397, 0.7136], ["O", 0.5, 0.642, 0.924], ["O", 0.9581, 0.8807, 0.8671], ["O", 0.6255, 0.5977, 0.674], ["O", 0.008, 0.6877, 0.7577], ["Al", 0.3649, 0.5158, 0.9477], ["O", 0.6754, 0.2885, 0.624], ["O", 0.874, 0.3228, 0.6684], ["Nb", 0.472, 0.1652, 0.9313], ["O", 0.4336, 0.0183, 0.6685], ["Al", 0.7401, 0.3681, 0.6593], ["O", 0.6653, 0.8523, 0.6183], ["O", 0.1811, 0.2285, 0.8504], ["O", 0.5088, 0.0319, 0.8509], ["O", 0.8743, 0.1701, 0.618], ["Nb", 0.8027, 0.3923, 0.9319], ["Al", 0.6744, 0.7514, 0.7769], ["Nb", 0.3069, 0.2796, 0.8801], ["O", 0.4143, 0.2153, 0.8635], ["O", 0.3502, 0.1301, 0.6207], ["O", 0.1119, 0.7924, 0.9638], ["O", 0.828, 0.8548, 0.6634], ["Al", 0.8486, 0.166, 0.6523], ["O", 0.5197, 0.0284, 0.96], ["Al", 0.305, 0.8757, 0.7421], ["O", 0.2495, 0.5, 0.9165], ["Nb", 0.1362, 0.5673, 0.9332], ["O", 0.354, 0.3926, 0.6719], ["O", 0.4452, 0.9796, 0.7186], ["Nb", 0.1413, 0.6496, 0.6381], ["Nb", 0.5238, 0.1804, 0.7387], ["O", 0.9865, 0.1569, 0.6688], ["O", 0.9295, 0.1397, 0.761], ["O", 0.4532, 0.303, 0.9161], ["Al", 0.1899, 0.1743, 0.9467], ["O", 0.2223, 0.7309, 0.913], ["O", 0.1778, 0.8306, 0.6188], ["Nb", 0.9943, 0.8434, 0.7452], ["O", 0.5526, 0.2979, 0.6634], ["O", 0.9747, 0.0094, 0.8185], ["Al", 0.4515, 0.3241, 0.6887], ["O", 0.3016, 0.6614, 0.619], ["O", 0.4559, 0.2822, 0.7624], ["Al", 0.1878, 0.9871, 0.632], ["O", 0.8234, 0.7269, 0.9639], ["O", 0.177, 0.0042, 0.668], ["O", 0.6295, 0.9802, 0.9098], ["O", 0.8351, 0.8284, 0.7587], ["O", 0.6714, 0.3488, 0.9621], ["O", 0.8776, 0.7067, 0.7121], ["O", 0.6627, 0.2325, 0.9148], ["Al", 0.6622, 0.0105, 0.9462], ["O", 0.7916, 0.5331, 0.9146], ["O", 0.5224, 0.5501, 0.9659], ["O", 0.2995, 0.387, 0.7392]]}, "structure_after_r2scan": {"lattice_angstrom": [[9.567, 5.524, 0.0], [-9.567, 5.524, 0.0], [0.0, 0.0, 48.16]], "sites_fractional": [["Ga", 0.9975, 0.4956, 0.5803], ["Ga", 0.1677, 0.8286, 0.5797], ["Ga", 0.0031, 0.999, 0.5855], ["Ga", 0.1707, 0.3345, 0.5838], ["Ga", 0.3326, 0.6634, 0.5805], ["Ga", 0.3383, 0.1643, 0.5831], ["Ga", 0.5014, 0.5023, 0.583], ["Ga", 0.6692, 0.8349, 0.5801], ["Ga", 0.5017, 0.9964, 0.5811], ["Ga", 0.6719, 0.3262, 0.5857], ["Ga", 0.8307, 0.6643, 0.5823], ["Ga", 0.8368, 0.1633, 0.5827], ["N", 0.1653, 0.662, 0.5678], ["N", 0.335, 0.9978, 0.5683], ["N", 0.171, 0.167, 0.5709], ["N", 0.3355, 0.4988, 0.5686], ["N", 0.4991, 0.8298, 0.5683], ["N", 0.5057, 0.3338, 0.5719], ["N", 0.6661, 0.6657, 0.5685], ["N", 0.8398, 0.9977, 0.569], ["N", 0.6697, 0.164, 0.5691], ["N", 0.8295, 0.4957, 0.57], ["N", 0.9993, 0.8301, 0.5696], ["N", 0.0046, 0.333, 0.5693], ["Ga", 0.1665, 0.6661, 0.5277], ["Ga", 0.3339, 0.0002, 0.5281], ["Ga", 0.1668, 0.1666, 0.5296], ["Ga", 0.3335, 0.4993, 0.5285], ["Ga", 0.4999, 0.8331, 0.528], ["Ga", 0.5013, 0.3336, 0.5298], ["Ga", 0.6663, 0.6663, 0.5284], ["Ga", 0.8352, 0.0002, 0.5287], ["Ga", 0.6676, 0.167, 0.5288], ["Ga", 0.8318, 0.4991, 0.5289], ["Ga", 0.9991, 0.8335, 0.529], ["Ga", 0.0011, 0.3329, 0.5287], ["N", 0.0, 0.5, 0.5154], ["N", 0.1667, 0.8333, 0.5154], ["N", 0.0, 0.0, 0.5154], ["N", 0.1667, 0.3333, 0.5154], ["N", 0.3333, 0.6667, 0.5154], ["N", 0.3333, 0.1667, 0.5154], ["N", 0.5, 0.5, 0.5154], ["N", 0.6667, 0.8333, 0.5154], ["N", 0.5, 0.0, 0.5154], ["N", 0.6667, 0.3333, 0.5154], ["N", 0.8333, 0.6667, 0.5154], ["N", 0.8333, 0.1667, 0.5154], ["Ga", 0.0, 0.5, 0.4747], ["Ga", 0.1667, 0.8333, 0.4747], ["Ga", 0.0, 0.0, 0.4747], ["Ga", 0.1667, 0.3333, 0.4747], ["Ga", 0.3333, 0.6667, 0.4747], ["Ga", 0.3333, 0.1667, 0.4747], ["Ga", 0.5, 0.5, 0.4747], ["Ga", 0.6667, 0.8333, 0.4747], ["Ga", 0.5, 0.0, 0.4747], ["Ga", 0.6667, 0.3333, 0.4747], ["Ga", 0.8333, 0.6667, 0.4747], ["Ga", 0.8333, 0.1667, 0.4747], ["N", 0.1667, 0.6667, 0.4614], ["N", 0.3333, 1.0, 0.4614], ["N", 0.1667, 0.1667, 0.4614], ["N", 0.3333, 0.5, 0.4614], ["N", 0.5, 0.8333, 0.4614], ["N", 0.5, 0.3333, 0.4614], ["N", 0.6667, 0.6667, 0.4614], ["N", 0.8333, 1.0, 0.4614], ["N", 0.6667, 0.1667, 0.4614], ["N", 0.8333, 0.5, 0.4614], ["N", 0.0, 0.8333, 0.4614], ["N", 1.0, 0.3333, 0.4614], ["Ga", 0.1667, 0.6667, 0.4208], ["Ga", 0.3333, 1.0, 0.4208], ["Ga", 0.1667, 0.1667, 0.4208], ["Ga", 0.3333, 0.5, 0.4208], ["Ga", 0.5, 0.8333, 0.4208], ["Ga", 0.5, 0.3333, 0.4208], ["Ga", 0.6667, 0.6667, 0.4208], ["Ga", 0.8333, 1.0, 0.4208], ["Ga", 0.6667, 0.1667, 0.4208], ["Ga", 0.8333, 0.5, 0.4208], ["Ga", 0.0, 0.8333, 0.4208], ["Ga", 1.0, 0.3333, 0.4208], ["N", 0.0, 0.5, 0.4075], ["N", 0.1667, 0.8333, 0.4075], ["N", 0.0, 0.0, 0.4075], ["N", 0.1667, 0.3333, 0.4075], ["N", 0.3333, 0.6667, 0.4075], ["N", 0.3333, 0.1667, 0.4075], ["N", 0.5, 0.5, 0.4075], ["N", 0.6667, 0.8333, 0.4075], ["N", 0.5, 0.0, 0.4075], ["N", 0.6667, 0.3333, 0.4075], ["N", 0.8333, 0.6667, 0.4075], ["N", 0.8333, 0.1667, 0.4075], ["Ga", 0.0, 0.5, 0.3669], ["Ga", 0.1667, 0.8333, 0.3669], ["Ga", 0.0, 0.0, 0.3669], ["Ga", 0.1667, 0.3333, 0.3669], ["Ga", 0.3333, 0.6667, 0.3669], ["Ga", 0.3333, 0.1667, 0.3669], ["Ga", 0.5, 0.5, 0.3669], ["Ga", 0.6667, 0.8333, 0.3669], ["Ga", 0.5, 0.0, 0.3669], ["Ga", 0.6667, 0.3333, 0.3669], ["Ga", 0.8333, 0.6667, 0.3669], ["Ga", 0.8333, 0.1667, 0.3669], ["N", 0.1667, 0.6667, 0.3536], ["N", 0.3333, 1.0, 0.3536], ["N", 0.1667, 0.1667, 0.3536], ["N", 0.3333, 0.5, 0.3536], ["N", 0.5, 0.8333, 0.3536], ["N", 0.5, 0.3333, 0.3536], ["N", 0.6667, 0.6667, 0.3536], ["N", 0.8333, 1.0, 0.3536], ["N", 0.6667, 0.1667, 0.3536], ["N", 0.8333, 0.5, 0.3536], ["N", 0.0, 0.8333, 0.3536], ["N", 1.0, 0.3333, 0.3536], ["H", 0.3333, 1.0, 0.3324], ["H", 0.1667, 0.1667, 0.3324], ["H", 0.3333, 0.5, 0.3324], ["H", 0.5, 0.8333, 0.3324], ["H", 0.6667, 0.6667, 0.3324], ["H", 0.6667, 0.1667, 0.3324], ["H", 0.8333, 0.5, 0.3324], ["H", 0.0, 0.8333, 0.3324], ["H", 1.0, 0.3333, 0.3324], ["Ga", 0.9969, 0.5035, 0.9997], ["Ga", 0.1607, 0.8311, 0.0001], ["Ga", 0.0009, 0.0045, 0.0007], ["Ga", 0.1726, 0.3367, 0.9999], ["Ga", 0.3253, 0.6628, 0.0007], ["Ga", 0.3333, 0.1652, 0.0003], ["Ga", 0.5029, 0.5049, 0.0028], ["Ga", 0.6649, 0.8384, 0.0], ["Ga", 0.4978, 0.0032, 0.9984], ["Ga", 0.6666, 0.3362, 0.0009], ["Ga", 0.8298, 0.674, 0.0008], ["Ga", 0.8304, 0.1701, 0.9964], ["N", 0.1626, 0.6661, 0.0139], ["N", 0.3312, 0.9981, 0.0129], ["N", 0.1684, 0.1691, 0.0136], ["N", 0.333, 0.5014, 0.0146], ["N", 0.4942, 0.8337, 0.0122], ["N", 0.4983, 0.3337, 0.0134], ["N", 0.6661, 0.6742, 0.015], ["N", 0.8336, 0.0058, 0.0122], ["N", 0.6658, 0.1681, 0.0131], ["N", 0.832, 0.5062, 0.0132], ["N", 0.9977, 0.8382, 0.0145], ["N", 0.0006, 0.3343, 0.0111], ["Ga", 0.166, 0.6666, 0.054], ["Ga", 0.3334, 0.9993, 0.0534], ["Ga", 0.167, 0.167, 0.0539], ["Ga", 0.3328, 0.5001, 0.0544], ["Ga", 0.499, 0.8335, 0.0532], ["Ga", 0.4997, 0.3329, 0.054], ["Ga", 0.6673, 0.6684, 0.0546], ["Ga", 0.8336, 0.0013, 0.0531], ["Ga", 0.6668, 0.1663, 0.0533], ["Ga", 0.8335, 0.5013, 0.0537], ["Ga", 0.9998, 0.834, 0.0541], ["Ga", 0.9996, 0.3327, 0.0527], ["N", 0.0, 0.5, 0.0672], ["N", 0.1667, 0.8333, 0.0672], ["N", 0.0, 0.0, 0.0672], ["N", 0.1667, 0.3333, 0.0672], ["N", 0.3333, 0.6667, 0.0672], ["N", 0.3333, 0.1667, 0.0672], ["N", 0.5, 0.5, 0.0672], ["N", 0.6667, 0.8333, 0.0672], ["N", 0.5, 0.0, 0.0672], ["N", 0.6667, 0.3333, 0.0672], ["N", 0.8333, 0.6667, 0.0672], ["N", 0.8333, 0.1667, 0.0672], ["Ga", 0.0, 0.5, 0.1079], ["Ga", 0.1667, 0.8333, 0.1079], ["Ga", 0.0, 0.0, 0.1079], ["Ga", 0.1667, 0.3333, 0.1079], ["Ga", 0.3333, 0.6667, 0.1079], ["Ga", 0.3333, 0.1667, 0.1079], ["Ga", 0.5, 0.5, 0.1079], ["Ga", 0.6667, 0.8333, 0.1079], ["Ga", 0.5, 0.0, 0.1079], ["Ga", 0.6667, 0.3333, 0.1079], ["Ga", 0.8333, 0.6667, 0.1079], ["Ga", 0.8333, 0.1667, 0.1079], ["N", 0.1667, 0.6667, 0.1211], ["N", 0.3333, 1.0, 0.1211], ["N", 0.1667, 0.1667, 0.1211], ["N", 0.3333, 0.5, 0.1211], ["N", 0.5, 0.8333, 0.1211], ["N", 0.5, 0.3333, 0.1211], ["N", 0.6667, 0.6667, 0.1211], ["N", 0.8333, 1.0, 0.1211], ["N", 0.6667, 0.1667, 0.1211], ["N", 0.8333, 0.5, 0.1211], ["N", 0.0, 0.8333, 0.1211], ["N", 1.0, 0.3333, 0.1211], ["Ga", 0.1667, 0.6667, 0.1618], ["Ga", 0.3333, 1.0, 0.1618], ["Ga", 0.1667, 0.1667, 0.1618], ["Ga", 0.3333, 0.5, 0.1618], ["Ga", 0.5, 0.8333, 0.1618], ["Ga", 0.5, 0.3333, 0.1618], ["Ga", 0.6667, 0.6667, 0.1618], ["Ga", 0.8333, 1.0, 0.1618], ["Ga", 0.6667, 0.1667, 0.1618], ["Ga", 0.8333, 0.5, 0.1618], ["Ga", 0.0, 0.8333, 0.1618], ["Ga", 1.0, 0.3333, 0.1618], ["N", 0.0, 0.5, 0.1751], ["N", 0.1667, 0.8333, 0.1751], ["N", 0.0, 0.0, 0.1751], ["N", 0.1667, 0.3333, 0.1751], ["N", 0.3333, 0.6667, 0.1751], ["N", 0.3333, 0.1667, 0.1751], ["N", 0.5, 0.5, 0.1751], ["N", 0.6667, 0.8333, 0.1751], ["N", 0.5, 0.0, 0.1751], ["N", 0.6667, 0.3333, 0.1751], ["N", 0.8333, 0.6667, 0.1751], ["N", 0.8333, 0.1667, 0.1751], ["Ga", 0.0, 0.5, 0.2157], ["Ga", 0.1667, 0.8333, 0.2157], ["Ga", 0.0, 0.0, 0.2157], ["Ga", 0.1667, 0.3333, 0.2157], ["Ga", 0.3333, 0.6667, 0.2157], ["Ga", 0.3333, 0.1667, 0.2157], ["Ga", 0.5, 0.5, 0.2157], ["Ga", 0.6667, 0.8333, 0.2157], ["Ga", 0.5, 0.0, 0.2157], ["Ga", 0.6667, 0.3333, 0.2157], ["Ga", 0.8333, 0.6667, 0.2157], ["Ga", 0.8333, 0.1667, 0.2157], ["N", 0.1667, 0.6667, 0.229], ["N", 0.3333, 1.0, 0.229], ["N", 0.1667, 0.1667, 0.229], ["N", 0.3333, 0.5, 0.229], ["N", 0.5, 0.8333, 0.229], ["N", 0.5, 0.3333, 0.229], ["N", 0.6667, 0.6667, 0.229], ["N", 0.8333, 1.0, 0.229], ["N", 0.6667, 0.1667, 0.229], ["N", 0.8333, 0.5, 0.229], ["N", 0.0, 0.8333, 0.229], ["N", 1.0, 0.3333, 0.229], ["H", 0.3333, 1.0, 0.2502], ["H", 0.1667, 0.1667, 0.2502], ["H", 0.3333, 0.5, 0.2502], ["H", 0.5, 0.8333, 0.2502], ["H", 0.6667, 0.6667, 0.2502], ["H", 0.6667, 0.1667, 0.2502], ["H", 0.8333, 0.5, 0.2502], ["H", 0.0, 0.8333, 0.2502], ["H", 1.0, 0.3333, 0.2502], ["O", 0.7881, 0.6571, 0.6199], ["O", 0.6756, 0.0229, 0.6629], ["O", 0.3237, 0.145, 0.9616], ["O", 0.2251, 0.3326, 0.9621], ["O", 0.6399, 0.866, 0.7758], ["Nb", 0.1182, 0.2939, 0.753], ["O", 0.718, 0.6577, 0.8614], ["Al", 0.9903, 0.8381, 0.951], ["O", 0.6596, 0.1364, 0.7614], ["O", 0.6396, 0.1971, 0.7087], ["O", 0.3981, 0.4579, 0.8763], ["O", 0.5776, 0.5758, 0.7633], ["Al", 0.292, 0.1159, 0.7775], ["Nb", 0.5711, 0.9195, 0.8722], ["O", 0.2219, 0.3737, 0.6211], ["O", 0.1957, 0.2166, 0.785], ["O", 0.1325, 0.9816, 0.7624], ["Al", 0.9834, 0.636, 0.6962], ["O", 0.5666, 0.4228, 0.7159], ["O", 0.0959, 0.7099, 0.6681], ["O", 0.3685, 0.1517, 0.709], ["O", 0.991, 0.6468, 0.8782], ["Nb", 0.6783, 0.6995, 0.6425], ["O", 0.0364, 0.0145, 0.9616], ["O", 0.0144, 0.8317, 0.9155], ["O", 0.267, 0.6961, 0.7505], ["O", 0.9681, 0.4161, 0.9133], ["O", 0.2312, 0.8943, 0.8565], ["O", 0.7507, 0.7516, 0.9148], ["O", 0.4298, 0.7363, 0.8735], ["Al", 0.093, 0.5768, 0.7495], ["Nb", 0.8283, 0.6808, 0.891], ["Al", 0.6482, 0.7013, 0.9453], ["O", 0.1695, 0.5057, 0.6647], ["Al", 0.3009, 0.9833, 0.6936], ["O", 0.8169, 0.5093, 0.6782], ["O", 0.0071, 0.9748, 0.7113], ["Al", 0.5901, 0.0272, 0.6949], ["O", 0.2896, 0.0855, 0.8139], ["O", 0.1732, 0.8481, 0.7163], ["Nb", 0.8362, 0.8505, 0.8395], ["O", 0.6945, 0.9821, 0.7173], ["Al", 0.5005, 0.1318, 0.6398], ["O", 0.9729, 0.4883, 0.9614], ["Nb", 0.1359, 0.815, 0.8887], ["O", 0.4868, 0.7129, 0.6565], ["Al", 0.5527, 0.8842, 0.6403], ["O", 0.0471, 0.9911, 0.6222], ["O", 0.2723, 0.5984, 0.964], ["Nb", 0.7413, 0.0206, 0.7543], ["Al", 0.0311, 0.3932, 0.6913], ["O", 0.178, 0.1782, 0.9108], ["Nb", 0.341, 0.4985, 0.6474], ["O", 0.0794, 0.4266, 0.7659], ["Al", 0.1517, 0.1347, 0.819], ["O", 0.8017, 0.1597, 0.9584], ["O", 0.5008, 0.5387, 0.6212], ["Al", 0.7157, 0.5602, 0.6994], ["O", 0.3693, 0.0094, 0.7627], ["O", 0.721, 0.9239, 0.8528], ["O", 0.7561, 0.7334, 0.8095], ["O", 0.991, 0.5153, 0.6192], ["Al", 0.396, 0.5916, 0.894], ["O", 0.6557, 0.8557, 0.9613], ["O", 0.3264, 0.997, 0.9105], ["O", 0.5082, 0.9898, 0.6193], ["Nb", 0.0013, 0.9934, 0.6748], ["Al", 0.4744, 0.4229, 0.7482], ["O", 0.0601, 0.2968, 0.7158], ["Al", 0.3687, 0.0509, 0.8439], ["O", 0.0275, 0.5232, 0.7134], ["O", 0.4896, 0.6388, 0.9245], ["O", 0.9619, 0.8556, 0.8672], ["O", 0.6249, 0.59, 0.6736], ["O", 0.0086, 0.6771, 0.7573], ["Al", 0.357, 0.51, 0.9478], ["O", 0.6745, 0.2826, 0.6237], ["O", 0.8731, 0.3107, 0.6686], ["Nb", 0.4525, 0.1414, 0.9308], ["O", 0.4324, 0.9998, 0.6683], ["Al", 0.7408, 0.3569, 0.6588], ["O", 0.6594, 0.8417, 0.6186], ["O", 0.1829, 0.2201, 0.8504], ["O", 0.5094, 0.0173, 0.8505], ["O", 0.8735, 0.1601, 0.6181], ["Nb", 0.7908, 0.3696, 0.9327], ["Al", 0.6867, 0.7323, 0.7775], ["Nb", 0.3053, 0.2662, 0.8806], ["O", 0.4073, 0.1946, 0.8641], ["O", 0.3521, 0.1225, 0.621], ["O", 0.1083, 0.7931, 0.9644], ["O", 0.8279, 0.8492, 0.663], ["Al", 0.8488, 0.1544, 0.6525], ["O", 0.5106, 0.0187, 0.9597], ["Al", 0.3003, 0.8557, 0.7419], ["O", 0.2409, 0.4872, 0.9163], ["Nb", 0.1243, 0.5519, 0.9325], ["O", 0.3566, 0.3786, 0.6716], ["O", 0.4405, 0.9598, 0.7184], ["Nb", 0.1436, 0.6389, 0.6385], ["Nb", 0.5239, 0.1548, 0.7403], ["O", 0.9901, 0.1501, 0.6685], ["O", 0.9313, 0.1252, 0.7607], ["O", 0.4467, 0.2881, 0.9159], ["Al", 0.1843, 0.1679, 0.9465], ["O", 0.2018, 0.7145, 0.9123], ["O", 0.178, 0.8212, 0.6189], ["Nb", 0.9962, 0.8323, 0.744], ["O", 0.554, 0.2801, 0.6646], ["O", 0.9783, 0.9985, 0.8199], ["Al", 0.4506, 0.3068, 0.6894], ["O", 0.3061, 0.6585, 0.6191], ["O", 0.459, 0.2635, 0.7622], ["Al", 0.1905, 0.978, 0.6321], ["O", 0.8167, 0.7235, 0.9642], ["O", 0.1801, 0.9931, 0.6681], ["O", 0.6248, 0.9651, 0.9088], ["O", 0.8351, 0.8251, 0.7556], ["O", 0.6711, 0.3443, 0.9631], ["O", 0.8767, 0.6938, 0.7114], ["O", 0.6472, 0.2083, 0.9165], ["Al", 0.6552, 0.0056, 0.945], ["O", 0.7769, 0.5087, 0.9144], ["O", 0.5156, 0.5462, 0.966], ["O", 0.3034, 0.3755, 0.7401]]}, "definitions": "The barrier for holes is the channel's valence edge less the insulator's, and that for electrons is the insulator's conduction edge less the channel's. By our own rule, the glass's valence edge passes over one filled level for every 20 anions, which in oxides usually puts it 0.2 to 0.7 eV under the highest, and with nitrogen can put it further. Its conduction edge passes over up to as many empty levels that are spread over fewer than ten atoms.", "run_times": ["r²SCAN and HSE06 on the channel's crystal (4 atoms): 11 s on 16 vCPUs (Intel Xeon).", "melt, quench and vibrations of the glass with PET-MAD, 6 runs (110 atoms): 2,192 to 2,591 s each on 4 vCPUs (AMD EPYC).", "r²SCAN relaxation of the glass in the DFT code, 6 runs (110 atoms): 240 to 604 s each on 16 vCPUs (AMD EPYC, Intel Xeon).", "levels of the glass in the DFT code, once with HSE06 and twice with dielectric-dependent PBE0, 6 runs (110 atoms): 267 to 481 s each on 16 vCPUs (AMD EPYC, Intel Xeon).", "melt and quench of the insulator on the channel with PET-MAD, 10 runs (293 atoms): 751 to 2,015 s each on 16 vCPUs (AMD EPYC, Intel Xeon).", "r²SCAN relaxation of the stack in the DFT code, 10 runs (383 atoms): 513 to 1,626 s each on 16 vCPUs (Intel Xeon)."]}